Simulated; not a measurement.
{"step": "Al(CH3CH(CH2)CH3)(Cp)* → Al(CH3CH(CH2)CH3)* + (Cp)*", "abbreviations": {"CH3CH(CH2)CH3": "isobutyl, C4H9", "Cp": "cyclopentadienyl, C5H5"}, "face": "η₂-CuAl(001)", "about": "Part of a network of reactions for the thermal atomic layer deposition of CuAl on itself. The slab was cut from the crystal at rev-vdW-DF2's lattice (a = 12.064, b = 4.085, c = 6.914 Å), and is 11.3 Å thick, with its lowest 70% of atoms held and Al and Cu outermost. That cell is monoclinic, with β = 124.9°. In rev-vdW-DF2 it had the lowest surface energy of 43 endings of 6 low-index faces that aren't polar, each in its smallest cell, at chemical potentials midway between those of the film's equilibria with its two neighbouring solids. In rev-vdW-DF2's tests of this slab with Cl, CO and an adatom, a finer k-mesh than the energies' moved an energy of adsorption by up to 0.02 eV (1.6%), a wider cell (where the site was the same) by 0.01 eV (1.1%), and more held layers by 0.05 eV (3.6%), where the percentages are of those energies' mean size. The film is taken to be this form of the crystal, though it may grow in another, or be amorphous.", "method": "Plane-wave PAW DFT in our DFT code. rev-vdW-DF2 made the structures and vibrations, from starts that learned potentials proposed, and r²SCAN+rVV10, optB88-vdW and RPBE are single points on those structures. optB88-vdW is close kin to rev-vdW-DF2, so their agreement shows little, and RPBE has no dispersion, so it binds large fragments too weakly. A star marks what is adsorbed. Each fragment is alone in its cell on a clean face, where a film that grows is crowded and rough. Energies are electronic, with no zero-point energy unless they say so. The slab is Al72Cu66, with its lowest 96 atoms held, in a cell of 1.48 nm² by 30 Å, with a dipole correction. Its k-mesh is 2×2 shifted for structures and 3×3 shifted for energies, which are extrapolated from a Gaussian smearing of 0.2 eV. Each energy had a search for lower electronic states. rev-vdW-DF2's also tested for a magnet, and the other methods have spin only where it found one. Wavenumbers are with the slab held still, so by the reduced mass the stretch of a bond to one of its atoms is too low, by up to about half where that atom is much the lighter. Reactants and products are each at their lowest found, and apart, from runs that aren't among those timed here. Atoms count as bonded within 1.22 times the sum of their covalent radii plus 0.1 Å, and hollows of different stacking aren't told apart.", "search": "The learned potential PET-MAD began 32 scans, and refined the lowest, which it also tried at 24 other places. Another learned potential climbed from 32 copies of the lowest tops. DFT tried 4 of the lowest paths, and a lower one may exist. Moves between sites and conformers are taken to be faster than the step. One calculator jumped between all these structures, which is the likely cause of any warning on its trajectory's energy.", "known_errors": ["Against 15 barriers of small molecules on Ru, Rh, Ir and NiAl, derived from measurements (three are those of functionals that match molecular beams, one of them RPBE), the mean absolute error was 0.41 eV (46% of the mean size) in rev-vdW-DF2, 0.50 (55%) in r²SCAN+rVV10, 0.35 (39%) in optB88-vdW and 0.16 (18%) in RPBE. On average rev-vdW-DF2 put the 7 from the gas 0.56 eV (77%) too low, the 5 splittings on the surface 0.29 eV (31%) too low and the 3 recombinations 0.28 eV (22%) too high. In rev-vdW-DF2, 29 differences between them of over 0.2 eV (0.87 on average) were 58% off, and 86% had the right sign. So rev-vdW-DF2 missed our pass mark (0.2 eV and 25%, with differences under 50% off and 85% right in sign). RPBE met it. Trends between faces are barely tested. No measured case had a halogen, a precursor or a large ligand, or was on Mo or a silicide.", "In all 26 whole reactions that were checked against tabulated enthalpies (of metal halides, carbonyls and RuO₄), all four methods put the way from the gaseous precursor to the film too far uphill, by a mean 1.6 to 1.9 eV a molecule (47% to 57% of the mean size). Their spread doesn't show this error, and how it's shared among the steps is unknown.", "A random 162 steps were searched again on PET-MAD alone, about three times as hard and from another seed. In rev-vdW-DF2 its top was over 0.1 eV lower (about 14% of a typical barrier) in 24, and that much higher in 11. Only 10 of the lower ones were converged saddles that lead to the products, and those were at most 0.5 eV lower.", "As a test of the program alone, VASP made r²SCAN+rVV10 single points on the same structures for 1099 steps of smaller fragments without spin. Its barriers differed from our DFT code's by a mean 0.004 eV (0.6% of their mean size), and by at most 0.03."], "outcome": "The top is a saddle that was converged on DFT's forces, with a negative curvature along its mode. DFT relaxations from its two sides gave the structures before and after it. Those could stop at 0.05 eV/Å, so either may be a shelf and no true minimum.", "top_above_the_reactants_eV": {"rev-vdW-DF2": 0.04, "r²SCAN+rVV10": 0.25, "optB88-vdW": -0.03, "RPBE": 0.18, "range": "0.28 eV, 224% of their mean size (0.28 eV without RPBE)"}, "reaction_energy_eV": {"rev-vdW-DF2": -0.43, "r²SCAN+rVV10": -0.21, "optB88-vdW": -0.48, "RPBE": -0.58, "range": "0.37 eV, 87% of their mean size (0.27 eV without RPBE)", "signs": "agree"}, "rates": {"about": "By transition-state theory, at kT/h over the highest in free energy of the top and the two sides, with no tunnelling, diffusion or count of equivalent paths. Where two fragments meet, a constant is per site, and is to be multiplied by both coverages. The adsorbate's atoms vibrate harmonically on a rigid slab, with imaginary modes and those under 50 cm⁻¹ raised to that, which understates the entropy of what is loosely bound.", "°C": [200, 300, 400], "forward": {"rev-vdW-DF2_zero_point_change_to_the_top_eV": -0.04, "rev-vdW-DF2_prefactor_over_the_top_at_300_°C_per_s": "1.6e+11", "log10_rate_constant_per_s": {"rev-vdW-DF2": [11.2, 11.2, 11.2], "r²SCAN+rVV10": [9.0, 9.3, 9.6], "optB88-vdW": [12.0, 11.8, 11.7], "RPBE": [9.7, 10.0, 10.1], "range": [3.0, 2.5, 2.1], "range_without_RPBE": [3.0, 2.5, 2.1]}}, "backward": {"rev-vdW-DF2_zero_point_change_to_the_top_eV": -0.05, "rev-vdW-DF2_prefactor_over_the_top_at_300_°C_per_s": "1.3e+11", "log10_rate_constant_per_s": {"rev-vdW-DF2": [6.7, 7.4, 8.0], "r²SCAN+rVV10": [6.7, 7.5, 8.0], "optB88-vdW": [6.9, 7.6, 8.1], "RPBE": [3.6, 4.9, 5.8], "range": [3.3, 2.7, 2.3], "range_without_RPBE": [0.2, 0.2, 0.1]}}}, "in_rev-vdW-DF2": {"apart": {"Al(CH3CH(CH2)CH3)(Cp)*": "Al to 1 Al and 1 Cu; C to 1 Al", "Al(CH3CH(CH2)CH3)*": "Al to 3 Al and 2 Cu", "(Cp)*": "C to 1 Al"}, "along_the_path": {"before": {"eV_against_the_top_on_the_structures_mesh": -0.11, "parting_Al1–C19_Å": 2.46, "bonded": "Al to 2 Al and 1 Cu; C to 1 Al (×3)"}, "top": {"eV_against_the_top_on_the_structures_mesh": 0.0, "parting_Al1–C19_Å": 3.11, "bonded": "Al to 2 Al and 2 Cu; C to 1 Al (×3)"}, "after": {"eV_against_the_top_on_the_structures_mesh": -0.04, "parting_Al1–C19_Å": 3.69, "bonded": "Al to 3 Al and 2 Cu; C to 1 Al (×3)"}}, "at_the_top": {"bonds_to_the_slab_Å": {"Al1–Cu(s)": [2.46, 2.76], "Al1–Al(s)": [2.61, 2.64], "C15–Al(s)": [2.04], "C17–Al(s)": [2.1], "C23–Al(s)": [2.1]}, "own_bonds_Å": {"Al1–C2": 1.99, "C2–C5": 1.54, "C5–C7": 1.53, "C5–C11": 1.53, "C15–C17": 1.55, "C17–C19": 1.48, "C19–C21": 1.37, "C15–C23": 1.55, "C21–C23": 1.48}, "bader_charge_e": "not given, as its basins were doubtful", "work_function_eV": {"clean": 4.1, "with_it": 4.02}, "d_band_centre_of_the_bonded_atoms_when_clean_eV": -3.58, "largest_move_of_a_slab_atom_Å": 0.49, "wavenumbers_cm-1": "31i 35 49 67 103 120 131 149 174 203 205 227 230 264 320 325 348 372 419 553 565 621 634 671 730 767 801 832 840 886 888 892 929 937 959 977 988 991 1007 1042 1072 1133 1133 1153 1176 1202 1225 1282 1291 1311 1343 1361 1388 1425 1433 1444 1448 1465 2771 2841 2901 2909 2926 2946 2947 2948 2965 2987 2991 2999 3057 3077", "structure_Å": "Al1 0.00 0.00 1.55; C2 -0.99 -0.16 3.27; H3 -1.51 0.81 3.42; H4 -0.27 -0.26 4.10; C5 -2.02 -1.31 3.33; H6 -2.63 -1.28 2.40; C7 -2.99 -1.14 4.50; H8 -2.44 -1.16 5.46; H9 -3.74 -1.95 4.52; H10 -3.52 -0.18 4.43; C11 -1.33 -2.68 3.38; H12 -0.65 -2.82 2.53; H13 -0.74 -2.78 4.31; H14 -2.07 -3.49 3.36; C15 4.61 1.57 1.95; H16 5.28 1.80 2.80; C17 3.32 2.42 2.10; H18 3.49 3.39 2.59; C19 2.39 1.53 2.83; H20 1.47 1.87 3.31; C21 2.84 0.23 2.83; H22 2.33 -0.61 3.31; C23 4.12 0.10 2.10; H24 4.85 -0.57 2.58; Cu(s) -0.62 -0.20 -1.14; Cu(s) 1.58 0.54 -0.26; Al(s) 0.96 -1.90 0.03; Al(s) -0.38 2.10 0.00; Al(s) 5.71 1.94 0.27; Al(s) 2.46 2.90 0.25; Al(s) 3.72 -0.80 0.24"}}, "notes": ["Whatever has over nine atoms other than H is in a wider cell than the rest. Each energy is taken against its own cell's clean slab.", "In optB88-vdW the top lies below the reactants or the products, so the barrier is only the rise to the higher of those."], "run_times": ["a search for a fragment's poses with the learned potential PET-MAD (162 atoms): 2,534 s on 16 vCPUs (Intel Xeon).", "a search for a step's saddles with the learned potential PET-MAD (162 atoms): 2,175 s on 16 vCPUs (AMD EPYC).", "rev-vdW-DF2 search for a saddle and its ends in our DFT code, with the learned potential PET-MAD choosing the steps, 2 runs (162 atoms): 1,627 to 3,000 s each on 16 vCPUs (Intel Xeon).", "rev-vdW-DF2 relaxation of a slab in our DFT code (138 atoms): 83 s on 16 vCPUs (AMD EPYC).", "rev-vdW-DF2 single point on a slab in our DFT code, with a search for lower electronic states, 3 runs (138 to 162 atoms): 58 to 892 s each on 16 vCPUs (AMD EPYC, Intel Xeon).", "r²SCAN+rVV10 single point on a slab in our DFT code, with a search for lower electronic states, 2 runs (138 to 162 atoms): 308 to 311 s each on 16 vCPUs (AMD EPYC).", "optB88-vdW single point on a slab in our DFT code, with a search for lower electronic states, 2 runs (138 to 162 atoms): 238 to 258 s each on 16 vCPUs (Intel Xeon).", "RPBE single point on a slab in our DFT code, with a search for lower electronic states, 2 runs (138 to 162 atoms): 76 to 166 s each on 16 vCPUs (AMD EPYC, Intel Xeon).", "searches for saddles and their ends with a learned potential, and not DFT (162 atoms): 30 s on one shared H100.", "rev-vdW-DF2 force constants of an adsorbate by finite differences in our DFT code, 4 runs (162 atoms): 1,197 to 3,613 s each on 16 vCPUs (AMD EPYC, Intel Xeon)."]}